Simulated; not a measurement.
{"series": "A molecule breaks one of a surface atom's bonds (the etchant: HF; the proton's relay: a group of the surface; the surface: β-Si₃N₄(0001) with 6.0 NH₂ and 6.0 NH per nm²; the site: 1; the atom's end groups at first: F; the kind of bond: one to the solid; the earlier steps' gas: HF)", "what_changes": "the number of earlier steps on that atom, and where an atom has unlike bonds the one that breaks", "about": "These values are gathered from the members' own records, and the series may have further members that aren't given here. A pair of members is compared in the methods that have both. The methods disagree on it if two put it in opposite orders, each by more than any stated margin, and it's otherwise too close to tell if one is within that margin. Signs are counted likewise. A percentage is null where the mean size is within the margin. Agreement between methods doesn't show that they're right.", "quantities": [{"quantity": "the barrier from the lowest earlier minimum on the surface to the saddle, in eV", "methods_and_checks": [{"for": ["0, (*N)₂(*NH)SiF, bond to *N (a back bond)", "0, (*N)₂(*NH)SiF, bond to *NH (a back bond)", "1, (*N)₂SiF₂, bond to *N (a back bond)"], "about": "Plane-wave PAW DFT on slabs in the DFT code, with no zero-point terms. A learned potential proposed the structures, r²SCAN+rVV10 converged them, and any other method is a single point on those. Where 17 saddles from the same search were set against experiments, mostly for small molecules on silicon and metals, r²SCAN+rVV10's energy from the gas was off by 0.38 eV on average (70% of their mean size), and too low in 16. Against seven measured activation energies of eliminations from silanes, halodisilanes and germanes in the gas, r²SCAN+rVV10 with zero-point terms was off by 0.18 eV on average (8%), and missed our mark on the changes between like reactions (0.28 eV off, or about 100% of their mean size). On those molecules ωB97M-V (7%) and CCSD(T) (5%) met our marks. The highest step of one atom's removal didn't predict the measured activation energies of eight whole etches of Si and SiO₂, and missed our mark. Three of those, all by halogens or their atoms, had a stage for which no path to a stable product was found, and the other five were off by 0.8 eV on average (about 80%). RPBE has no dispersion term, so can put a state that dispersion binds, as it does a large adsorbed molecule, far too high. The methods' agreement is therefore also counted without it. A value “on a cluster” is a hybrid's on the slab, corrected to the named method on a cluster that is cut from it, and so isn't independent of that hybrid's."}, {"for": ["2, (*N)SiF₃, bond to *N (a back bond)"], "about": "Plane-wave PAW DFT on slabs in the DFT code, with no zero-point terms. A learned potential proposed the structures, r²SCAN+rVV10 converged them, and any other method is a single point on those. Where 17 saddles from the same search were set against experiments, mostly for small molecules on silicon and metals, r²SCAN+rVV10's energy from the gas was off by 0.38 eV on average (70% of their mean size), and too low in 16. Against seven measured activation energies of eliminations from silanes, halodisilanes and germanes in the gas, r²SCAN+rVV10 with zero-point terms was off by 0.18 eV on average (8%), and missed our mark on the changes between like reactions (0.28 eV off, or about 100% of their mean size). On those molecules ωB97M-V (7%) and CCSD(T) (5%) met our marks. The highest step of one atom's removal didn't predict the measured activation energies of eight whole etches of Si and SiO₂, and missed our mark. Three of those, all by halogens or their atoms, had a stage for which no path to a stable product was found, and the other five were off by 0.8 eV on average (about 80%). RPBE has no dispersion term, so can put a state that dispersion binds, as it does a large adsorbed molecule, far too high. The methods' agreement is therefore also counted without it."}]}, {"quantity": "the largest rise on the whole way from the reactants to the products, any desorption included, in eV", "methods_and_checks": [{"for": ["0, (*N)₂(*NH)SiF, bond to *N (a back bond)", "0, (*N)₂(*NH)SiF, bond to *NH (a back bond)", "1, (*N)₂SiF₂, bond to *N (a back bond)"], "about": "Plane-wave PAW DFT on slabs in the DFT code, with no zero-point terms. A learned potential proposed the structures, r²SCAN+rVV10 converged them, and any other method is a single point on those. Where 17 saddles from the same search were set against experiments, mostly for small molecules on silicon and metals, r²SCAN+rVV10's energy from the gas was off by 0.38 eV on average (70% of their mean size), and too low in 16. Against seven measured activation energies of eliminations from silanes, halodisilanes and germanes in the gas, r²SCAN+rVV10 with zero-point terms was off by 0.18 eV on average (8%), and missed our mark on the changes between like reactions (0.28 eV off, or about 100% of their mean size). On those molecules ωB97M-V (7%) and CCSD(T) (5%) met our marks. The highest step of one atom's removal didn't predict the measured activation energies of eight whole etches of Si and SiO₂, and missed our mark. Three of those, all by halogens or their atoms, had a stage for which no path to a stable product was found, and the other five were off by 0.8 eV on average (about 80%). RPBE has no dispersion term, so can put a state that dispersion binds, as it does a large adsorbed molecule, far too high. The methods' agreement is therefore also counted without it. A value “on a cluster” is a hybrid's on the slab, corrected to the named method on a cluster that is cut from it, and so isn't independent of that hybrid's."}, {"for": ["2, (*N)SiF₃, bond to *N (a back bond)"], "about": "Plane-wave PAW DFT on slabs in the DFT code, with no zero-point terms. A learned potential proposed the structures, r²SCAN+rVV10 converged them, and any other method is a single point on those. Where 17 saddles from the same search were set against experiments, mostly for small molecules on silicon and metals, r²SCAN+rVV10's energy from the gas was off by 0.38 eV on average (70% of their mean size), and too low in 16. Against seven measured activation energies of eliminations from silanes, halodisilanes and germanes in the gas, r²SCAN+rVV10 with zero-point terms was off by 0.18 eV on average (8%), and missed our mark on the changes between like reactions (0.28 eV off, or about 100% of their mean size). On those molecules ωB97M-V (7%) and CCSD(T) (5%) met our marks. The highest step of one atom's removal didn't predict the measured activation energies of eight whole etches of Si and SiO₂, and missed our mark. Three of those, all by halogens or their atoms, had a stage for which no path to a stable product was found, and the other five were off by 0.8 eV on average (about 80%). RPBE has no dispersion term, so can put a state that dispersion binds, as it does a large adsorbed molecule, far too high. The methods' agreement is therefore also counted without it."}]}, {"quantity": "the saddle's energy from the gas, in eV", "methods_and_checks": [{"for": ["0, (*N)₂(*NH)SiF, bond to *N (a back bond)", "0, (*N)₂(*NH)SiF, bond to *NH (a back bond)", "1, (*N)₂SiF₂, bond to *N (a back bond)"], "about": "Plane-wave PAW DFT on slabs in the DFT code, with no zero-point terms. A learned potential proposed the structures, r²SCAN+rVV10 converged them, and any other method is a single point on those. Where 17 saddles from the same search were set against experiments, mostly for small molecules on silicon and metals, r²SCAN+rVV10's energy from the gas was off by 0.38 eV on average (70% of their mean size), and too low in 16. Against seven measured activation energies of eliminations from silanes, halodisilanes and germanes in the gas, r²SCAN+rVV10 with zero-point terms was off by 0.18 eV on average (8%), and missed our mark on the changes between like reactions (0.28 eV off, or about 100% of their mean size). On those molecules ωB97M-V (7%) and CCSD(T) (5%) met our marks. The highest step of one atom's removal didn't predict the measured activation energies of eight whole etches of Si and SiO₂, and missed our mark. Three of those, all by halogens or their atoms, had a stage for which no path to a stable product was found, and the other five were off by 0.8 eV on average (about 80%). RPBE has no dispersion term, so can put a state that dispersion binds, as it does a large adsorbed molecule, far too high. The methods' agreement is therefore also counted without it. A value “on a cluster” is a hybrid's on the slab, corrected to the named method on a cluster that is cut from it, and so isn't independent of that hybrid's."}, {"for": ["2, (*N)SiF₃, bond to *N (a back bond)"], "about": "Plane-wave PAW DFT on slabs in the DFT code, with no zero-point terms. A learned potential proposed the structures, r²SCAN+rVV10 converged them, and any other method is a single point on those. Where 17 saddles from the same search were set against experiments, mostly for small molecules on silicon and metals, r²SCAN+rVV10's energy from the gas was off by 0.38 eV on average (70% of their mean size), and too low in 16. Against seven measured activation energies of eliminations from silanes, halodisilanes and germanes in the gas, r²SCAN+rVV10 with zero-point terms was off by 0.18 eV on average (8%), and missed our mark on the changes between like reactions (0.28 eV off, or about 100% of their mean size). On those molecules ωB97M-V (7%) and CCSD(T) (5%) met our marks. The highest step of one atom's removal didn't predict the measured activation energies of eight whole etches of Si and SiO₂, and missed our mark. Three of those, all by halogens or their atoms, had a stage for which no path to a stable product was found, and the other five were off by 0.8 eV on average (about 80%). RPBE has no dispersion term, so can put a state that dispersion binds, as it does a large adsorbed molecule, far too high. The methods' agreement is therefore also counted without it."}]}, {"quantity": "the adsorption energy, in eV", "methods_and_checks": [{"for": ["0, (*N)₂(*NH)SiF, bond to *N (a back bond)", "0, (*N)₂(*NH)SiF, bond to *NH (a back bond)", "1, (*N)₂SiF₂, bond to *N (a back bond)"], "about": "Plane-wave PAW DFT on slabs in the DFT code, with no zero-point terms. A learned potential proposed the structures, r²SCAN+rVV10 converged them, and any other method is a single point on those. Where 17 saddles from the same search were set against experiments, mostly for small molecules on silicon and metals, r²SCAN+rVV10's energy from the gas was off by 0.38 eV on average (70% of their mean size), and too low in 16. Against seven measured activation energies of eliminations from silanes, halodisilanes and germanes in the gas, r²SCAN+rVV10 with zero-point terms was off by 0.18 eV on average (8%), and missed our mark on the changes between like reactions (0.28 eV off, or about 100% of their mean size). On those molecules ωB97M-V (7%) and CCSD(T) (5%) met our marks. The highest step of one atom's removal didn't predict the measured activation energies of eight whole etches of Si and SiO₂, and missed our mark. Three of those, all by halogens or their atoms, had a stage for which no path to a stable product was found, and the other five were off by 0.8 eV on average (about 80%). RPBE has no dispersion term, so can put a state that dispersion binds, as it does a large adsorbed molecule, far too high. The methods' agreement is therefore also counted without it. A value “on a cluster” is a hybrid's on the slab, corrected to the named method on a cluster that is cut from it, and so isn't independent of that hybrid's."}, {"for": ["2, (*N)SiF₃, bond to *N (a back bond)"], "about": "Plane-wave PAW DFT on slabs in the DFT code, with no zero-point terms. A learned potential proposed the structures, r²SCAN+rVV10 converged them, and any other method is a single point on those. Where 17 saddles from the same search were set against experiments, mostly for small molecules on silicon and metals, r²SCAN+rVV10's energy from the gas was off by 0.38 eV on average (70% of their mean size), and too low in 16. Against seven measured activation energies of eliminations from silanes, halodisilanes and germanes in the gas, r²SCAN+rVV10 with zero-point terms was off by 0.18 eV on average (8%), and missed our mark on the changes between like reactions (0.28 eV off, or about 100% of their mean size). On those molecules ωB97M-V (7%) and CCSD(T) (5%) met our marks. The highest step of one atom's removal didn't predict the measured activation energies of eight whole etches of Si and SiO₂, and missed our mark. Three of those, all by halogens or their atoms, had a stage for which no path to a stable product was found, and the other five were off by 0.8 eV on average (about 80%). RPBE has no dispersion term, so can put a state that dispersion binds, as it does a large adsorbed molecule, far too high. The methods' agreement is therefore also counted without it."}], "members": [{"member": "0, (*N)₂(*NH)SiF, bond to *N (a back bond)", "note": "Its own record lists a doubt.", "r²SCAN+rVV10": -0.82, "CCSD(T) on a cluster": -0.63, "HSE06-D3(BJ)": -0.71, "rev-vdW-DF2": -0.74, "RPBE": -0.4, "ωB97M-V": -0.66}, {"member": "0, (*N)₂(*NH)SiF, bond to *NH (a back bond)", "note": "Its own record lists a doubt. The bond may stay as a dative one, so this is an addition across it.", "r²SCAN+rVV10": -0.82, "CCSD(T) on a cluster": -0.64, "HSE06-D3(BJ)": -0.72, "rev-vdW-DF2": -0.74, "RPBE": -0.4, "ωB97M-V": -0.66}, {"member": "1, (*N)₂SiF₂, bond to *N (a back bond)", "note": "Its own record lists a doubt.", "r²SCAN+rVV10": -0.89, "CCSD(T) on a cluster": -0.72, "HSE06-D3(BJ)": -0.83, "rev-vdW-DF2": -0.85, "RPBE": -0.55}, {"member": "2, (*N)SiF₃, bond to *N (a back bond)", "note": "Its own record lists a doubt. ", "HSE06-D3(BJ)": -0.58, "rev-vdW-DF2": -0.62, "RPBE": -0.12, "ωB97M-V": -0.61}]}, {"quantity": "the reaction energy, in eV", "methods_and_checks": [{"for": ["0, (*N)₂(*NH)SiF, bond to *N (a back bond)", "0, (*N)₂(*NH)SiF, bond to *NH (a back bond)", "1, (*N)₂SiF₂, bond to *N (a back bond)"], "about": "Plane-wave PAW DFT on slabs in the DFT code, with no zero-point terms. A learned potential proposed the structures, r²SCAN+rVV10 converged them, and any other method is a single point on those. Where 17 saddles from the same search were set against experiments, mostly for small molecules on silicon and metals, r²SCAN+rVV10's energy from the gas was off by 0.38 eV on average (70% of their mean size), and too low in 16. Against seven measured activation energies of eliminations from silanes, halodisilanes and germanes in the gas, r²SCAN+rVV10 with zero-point terms was off by 0.18 eV on average (8%), and missed our mark on the changes between like reactions (0.28 eV off, or about 100% of their mean size). On those molecules ωB97M-V (7%) and CCSD(T) (5%) met our marks. The highest step of one atom's removal didn't predict the measured activation energies of eight whole etches of Si and SiO₂, and missed our mark. Three of those, all by halogens or their atoms, had a stage for which no path to a stable product was found, and the other five were off by 0.8 eV on average (about 80%). RPBE has no dispersion term, so can put a state that dispersion binds, as it does a large adsorbed molecule, far too high. The methods' agreement is therefore also counted without it. A value “on a cluster” is a hybrid's on the slab, corrected to the named method on a cluster that is cut from it, and so isn't independent of that hybrid's."}, {"for": ["2, (*N)SiF₃, bond to *N (a back bond)"], "about": "Plane-wave PAW DFT on slabs in the DFT code, with no zero-point terms. A learned potential proposed the structures, r²SCAN+rVV10 converged them, and any other method is a single point on those. Where 17 saddles from the same search were set against experiments, mostly for small molecules on silicon and metals, r²SCAN+rVV10's energy from the gas was off by 0.38 eV on average (70% of their mean size), and too low in 16. Against seven measured activation energies of eliminations from silanes, halodisilanes and germanes in the gas, r²SCAN+rVV10 with zero-point terms was off by 0.18 eV on average (8%), and missed our mark on the changes between like reactions (0.28 eV off, or about 100% of their mean size). On those molecules ωB97M-V (7%) and CCSD(T) (5%) met our marks. The highest step of one atom's removal didn't predict the measured activation energies of eight whole etches of Si and SiO₂, and missed our mark. Three of those, all by halogens or their atoms, had a stage for which no path to a stable product was found, and the other five were off by 0.8 eV on average (about 80%). RPBE has no dispersion term, so can put a state that dispersion binds, as it does a large adsorbed molecule, far too high. The methods' agreement is therefore also counted without it."}], "members": [{"member": "0, (*N)₂(*NH)SiF, bond to *N (a back bond)", "note": "Its own record lists a doubt. It's to the lowest product found, which is at another bond or site than the path. The path's own is +0.01 eV in r²SCAN+rVV10.", "r²SCAN+rVV10": -0.34, "CCSD(T) on a cluster": -0.21, "HSE06-D3(BJ)": -0.13, "rev-vdW-DF2": -0.18, "RPBE": 0.13, "ωB97M-V": -0.24}, {"member": "0, (*N)₂(*NH)SiF, bond to *NH (a back bond)", "note": "Its own record lists a doubt. The bond may stay as a dative one, so this is an addition across it.", "r²SCAN+rVV10": 0.05, "CCSD(T) on a cluster": 0.28, "HSE06-D3(BJ)": 0.2, "rev-vdW-DF2": 0.16, "RPBE": 0.65, "ωB97M-V": 0.21}, {"member": "1, (*N)₂SiF₂, bond to *N (a back bond)", "note": "Its own record lists a doubt. It's to the lowest product found. The path's own is -1.04 eV in r²SCAN+rVV10. The lowest product also has Si85–N148 formed, which its energy includes.", "r²SCAN+rVV10": -1.63, "CCSD(T) on a cluster": -1.59, "HSE06-D3(BJ)": -1.41, "rev-vdW-DF2": -1.46, "RPBE": -1.49, "ωB97M-V": -1.59}, {"member": "2, (*N)SiF₃, bond to *N (a back bond)", "note": "Its own record lists a doubt. This value counts from a form of the surface 0.13 eV below the prepared one in r²SCAN+rVV10. ", "r²SCAN+rVV10": -0.58, "HSE06-D3(BJ)": -0.48, "rev-vdW-DF2": -0.6, "RPBE": -1.06, "ωB97M-V": -0.5}], "agreement": {"margin": 0.03, "all methods but CCSD(T) on a cluster and RPBE": {"on_each_member's_sign": {"agree": 4, "disagree": 0}, "on_each_pair's_order": {"agree": 6, "disagree": 0}}, "all methods": {"on_each_member's_sign": {"agree": 3, "disagree": 1}, "on_each_pair's_order": {"agree": 6, "disagree": 0}}, "HSE06-D3(BJ) against r²SCAN+rVV10": {"on_each_member's_sign": {"agree": 4, "disagree": 0}, "on_each_pair's_order": {"agree": 6, "disagree": 0}, "mean_difference": 0.17, "mean_absolute_difference_as_percent_of_the_mean_size": 26.2, "mean_absolute_difference_in_changes_between_members_as_percent_of_their_mean_size": 8.0}, "rev-vdW-DF2 against r²SCAN+rVV10": {"on_each_member's_sign": {"agree": 4, "disagree": 0}, "on_each_pair's_order": {"agree": 6, "disagree": 0}, "mean_difference": 0.105, "mean_absolute_difference_as_percent_of_the_mean_size": 17.7, "mean_absolute_difference_in_changes_between_members_as_percent_of_their_mean_size": 11.7}, "ωB97M-V against r²SCAN+rVV10": {"on_each_member's_sign": {"agree": 4, "disagree": 0}, "on_each_pair's_order": {"agree": 6, "disagree": 0}, "mean_difference": 0.095, "mean_absolute_difference_as_percent_of_the_mean_size": 14.6, "mean_absolute_difference_in_changes_between_members_as_percent_of_their_mean_size": 7.2}, "RPBE against r²SCAN+rVV10": {"on_each_member's_sign": {"agree": 3, "disagree": 1}, "on_each_pair's_order": {"agree": 6, "disagree": 0}, "mean_difference": 0.182, "mean_absolute_difference_as_percent_of_the_mean_size": 65.0, "mean_absolute_difference_in_changes_between_members_as_percent_of_their_mean_size": 67.6}, "CCSD(T) on a cluster against r²SCAN+rVV10": {"on_each_member's_sign": {"agree": 3, "disagree": 0}, "on_each_pair's_order": {"agree": 3, "disagree": 0}, "mean_difference": 0.133, "mean_absolute_difference_as_percent_of_the_mean_size": 19.8, "mean_absolute_difference_in_changes_between_members_as_percent_of_their_mean_size": 11.3}}}]}